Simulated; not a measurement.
{"formula": "C16H17IN2O3", "space_group": "P-1", "property": "orbital make-up of the electronic states", "method": {"name": "r²SCAN+rVV10, with Löwdin's projections of the states", "program": "our DFT code", "known_error": "In our tests on 61 crystals, our DFT code and VASP agreed within 0.05 eV on a centre and 1 point on a share nine times in ten, but another choice of orbitals often changes a share by 10 to 60% of itself, and typically moves a centre by 0.1 eV, or by 0.3 for an early metal's d and 0.7 for a metal's p."}, "notes": ["Our DFT code projects the states on free atoms' orbitals, made orthogonal by Löwdin's method, and our own script averages over energy, so counts and shares are approximate.", "A shell's centre is the mean energy of the middle 80% of its filled states, over all its element's atoms, and its marks are the means around their 10% and 90% points. Its count includes its share of the bonds, so a formally empty shell has one too.", "What a shell has below the lowest energy that is counted, as in the 2s bands of N, O and F, is left out, so its count can be short.", "Energies are from the valence-band top, and states are counted down to −12 eV. A shell may have gaps between its marks, so its centre is a mean and needn't be a level. Weight in a distant band can pull a mark far out, and the centre too.", "The shares of the highest filled and the lowest empty state are means over any states that are degenerate with them. Those within 0.3 eV can differ, since a flatter band nearby can outweigh that state.", "The rest of the states lies in shells that aren't named, such as most elements' outer s, or in no orbital, as between the atoms.", "These states are calculated without spin–orbit coupling, which would split I 5p.", "The remaining notes are on the crystal's structure and ground state.", "In a crystal of molecules, the gap in r²SCAN+rVV10 was typically 35 to 45% narrower than by G₀W₀ in our tests."], "structure": {"cell": {"a": 7.116, "b": 10.351, "c": 11.621, "alpha": 69.75, "beta": 83.63, "gamma": 74.35}, "sites": [["C", "2i", 0.03, 0.0943, 0.1354], ["C", "2i", 0.096, 0.9361, 0.1647], ["C", "2i", 0.1348, 0.6038, 0.8637], ["C", "2i", 0.146, 0.7283, 0.7671], ["C", "2i", 0.1965, 0.4752, 0.8423], ["C", "2i", 0.2131, 0.5693, 0.2433], ["C", "2i", 0.2366, 0.3094, 0.3548], ["C", "2i", 0.2489, 0.056, 0.4706], ["C", "2i", 0.2688, 0.4736, 0.7264], ["C", "2i", 0.2773, 0.4162, 0.2511], ["C", "2i", 0.2838, 0.6006, 0.6373], ["C", "2i", 0.2973, 0.1676, 0.3602], ["C", "2i", 0.3782, 0.3778, 0.1528], ["C", "2i", 0.3997, 0.1319, 0.2617], ["C", "2i", 0.4406, 0.2367, 0.1563], ["C", "2i", 0.4534, 0.8035, 0.95], ["H", "2i", 0.0161, 0.9042, 0.1082], ["H", "2i", 0.0744, 0.8775, 0.2611], ["H", "2i", 0.0762, 0.6101, 0.9518], ["H", "2i", 0.1036, 0.9434, 0.6942], ["H", "2i", 0.1392, 0.5813, 0.3278], ["H", "2i", 0.1128, 0.6324, 0.1678], ["H", "2i", 0.1567, 0.3347, 0.4323], ["H", "2i", 0.1853, 0.3777, 0.9149], ["H", "2i", 0.2503, 0.9091, 0.1394], ["H", "2i", 0.2718, 0.8545, 0.5434], ["H", "2i", 0.3374, 0.6168, 0.2266], ["H", "2i", 0.3449, 0.6049, 0.5465], ["H", "2i", 0.3592, 0.9111, 0.9191], ["H", "2i", 0.4089, 0.461, 0.0713], ["H", "2i", 0.3633, 0.7309, 0.001], ["H", "2i", 0.4459, 0.0214, 0.267], ["H", "2i", 0.4433, 0.1976, -0.0137], ["O", "2i", 0.0697, 0.1779, 0.0373], ["O", "2i", 0.1554, 0.0825, 0.5588], ["O", "2i", 0.3139, 0.9261, 0.4654], ["N", "2i", 0.0792, 0.8642, 0.7729], ["N", "2i", 0.2238, 0.7243, 0.6576], ["I", "2i", 0.3493, 0.2867, 0.6817]], "relaxed_in": "r²SCAN+rVV10", "starting_structure": "a measured one from the Crystallography Open Database"}, "values": {"filled_shells": {"C 2p": {"electrons_per_atom": 2.7, "centre_eV": -4.73, "lower_mark_eV": -9.1, "upper_mark_eV": -1.2}, "H 1s": {"electrons_per_atom": 0.7, "centre_eV": -5.34, "lower_mark_eV": -9.9, "upper_mark_eV": -2.9}, "O 2p": {"electrons_per_atom": 4.7, "centre_eV": -3.53, "lower_mark_eV": -7.6, "upper_mark_eV": -0.7}, "N 2p": {"electrons_per_atom": 3.6, "centre_eV": -4.89, "lower_mark_eV": -9.8, "upper_mark_eV": -1.0}, "I 5p": {"electrons_per_atom": 4.9, "centre_eV": -1.53, "lower_mark_eV": -4.3, "upper_mark_eV": -0.2}}, "shares_within_0.3_eV_of_the_valence_band_top_percent": {"C 2p": 49, "I 5p": 26, "N 2p": 16, "O 2p": 6, "H 1s": 2, "the rest": 1}, "shares_within_0.3_eV_of_the_conduction_band_bottom_percent": {"C 2p": 71, "N 2p": 12, "O 2p": 9, "H 1s": 1, "I 5p": 1, "the rest": 6}, "shares_of_the_highest_filled_state_percent": {"C 2p": 49, "I 5p": 29, "N 2p": 15, "O 2p": 5, "H 1s": 1, "the rest": 1}, "shares_of_the_lowest_empty_state_percent": {"C 2p": 69, "N 2p": 11, "O 2p": 10, "I 5p": 2, "H 1s": 1, "the rest": 7}}, "ground_state": {"method": "r²SCAN+rVV10", "program": "our DFT code", "energy_above_hull_meV_per_atom": 180, "magnetic_order": "none"}, "notes_on_the_results": {"notes": ["The remaining notes are on the crystal's structure and ground state.", "Its volume ends 6% smaller than in the measured structure from which it began. The calculation leaves out thermal and zero-point expansion."]}, "run_times": {"this_property": ["Our DFT code, r²SCAN+rVV10 single point with density of states (78 atoms, 36 k-points, 240-point k-mesh for the density of states): 4.7 min on 16 vCPUs (Intel Xeon)."]}}